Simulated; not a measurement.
{"material": "C2/m Hf₂Te(100) on Pm-3m YPd₃(111)", "family": "joints between two conductors", "design": {"substrate": "YPd3", "film": "Hf2Te", "fit": 1}, "method": "One abrupt interface between two stoichiometric slabs in vacuum, at 0 K, with the film strained to the substrate. Indices are on the axes of each space group's standard setting. Each crystal was relaxed beforehand in r²SCAN+rVV10 in VASP. The learned potential PET-MAD ranked its faces and endings, and with D3 chose the arrangement, and but for magnetic metals and some other magnets set the film's thinning and inner displacements and each slab's far face, which DFT holds as they are. r²SCAN+rVV10 in our DFT code (PAW, 480 eV, dipole correction) relaxed up to 6 Å on each side of the interface, and the same atoms of each slab alone, for up to three pairs of endings. The values are those of the pair with the highest work of separation less the cost of its two cuts, which is the potential's less what the bare slabs gain in DFT.", "check_against_measurements": {"summary": "The works were compared with published values for 30 pairs. The 6 pairs of solid elements, whose values rest on estimated surface energies, were 0.27 J/m² off (root mean square), but the 24 of a metal on a carbide, nitride or boride, mostly measured as liquid drops and then raised by 28% (the median by which the solid metals' calculated surface energies exceed their liquids' measured surface tensions), were 1.3 J/m² too high on average, and their differences hardly beat predicting none (1.15 against 1.26 J/m²). The work functions of 41 faces, nearly all of elements, were 0.31 eV off, and 0.11 eV too low on average. Works between other compounds, and the distance, are unchecked. About a fifth of the library was added after this comparison: most of its magnets, ordered alloys and semimetals, every crystal of over 24 atoms, and those with Pr, Nd or a noble gas.", "properties": {"work of separation": {"bar": "missed, with an error in a change of 1.18 J/m², against a bar of 0.45 and 1.44 for predicting no change", "least_change_taken_as_resolved": "1.45 J/m²"}, "contact potential": {"bar": "missed, with an error in a change of 0.41 eV, against a bar of 0.30 and 0.82 for predicting no change", "least_change_taken_as_resolved": "0.45 eV"}}}, "warnings": ["Nothing tests how far the two crystals would react in time, or whether this interface could be grown. Other faces, endings or oxygen contents can give very different values."], "substrate": {"formula": "YPd3", "space_group": "Pm-3m", "lattice_lengths_A": [4.083, 4.083, 4.083], "face": "(111)", "cells_in_the_ending": 1, "outer_planes_before_relaxing": "YPd₃, YPd₃ at 2.4 Å", "on_the_relaxed_bare_face": "each element's outermost atom lies at a depth of 0.0 Å for Y and 0.1 Å for Pd", "bare_work_function_eV": 4.14}, "film": {"formula": "Hf2Te", "space_group": "C2/m", "lattice_lengths_A": [15.157, 3.735, 10.036], "face": "(100)", "cells_in_the_ending": 1, "outer_planes_before_relaxing": "Hf₂Te, Te at 0.8 Å, Hf at 2.1 Å, Hf₂ at 2.5 Å", "on_the_relaxed_bare_face": "each element's outermost atom lies at a depth of 0.0 Å for Te and 0.3 Å for Hf", "note": "The lattice lengths are the unstrained crystal's, and the bare levels the strained film's.", "bare_work_function_eV": 4.05}, "fit": "3 cells of Hf₂Te(100) on 4 of YPd₃(111), with [001] along [1-21], in 115.5 Å² and 152 atoms; the film is strained by +3.1% and −0.3% in the plane and −1.3% along its normal", "values": {"work_of_separation_J_per_m2": 2.41, "shortest_distance_across_A": 2.66, "contact_potential_eV": -0.1}, "standard_errors": {}, "definitions": {"work_of_separation_J_per_m2": "The energy to part the interface into two relaxed slabs, with the film still strained.", "shortest_distance_across_A": "The shortest distance between an atom of the substrate and one of the film.", "contact_potential_eV": "The film's work function less the substrate's, on the bare faces that join."}, "search": ["the learned potential PET-MAD, with D3's dispersion, relaxed 32 placings, and has a work of separation of 2.42 J/m² for this one", "YPd₃ ends, before relaxing and in one cell of its face, in YPd₃, YPd₃ at 2.4 Å", "Hf₂Te ends, before relaxing and in one cell of its face, in Hf₂Te, Te at 0.8 Å, Hf at 2.1 Å, Hf₂ at 2.5 Å"], "other_endings": [], "bonding": "shortest distance across 2.66 Å (Hf–Pd, the film's atom first); contacts within 1.17 times their covalent radii and 0.7 Å of both atoms' shortest: Hf–Pd 11.3 per nm² at 2.66–3.15 Å, Te–Pd 6.1 per nm² at 2.68–3.10 Å, Hf–Y 2.6 per nm² at 3.06–3.40 Å, Te–Y 3.5 per nm² at 3.13–3.67 Å", "structure": {"cell_A": [[0.0, 10.001, 0.0], [-11.548, 0.0, 0.0], [0.0, 0.0, 38.4]], "symbols": "Y Pd Pd Pd Y Pd Pd Pd Y Pd Pd Pd Y Pd Pd Pd Y Pd Pd Pd Y Pd Pd Pd Y Pd Pd Pd Y Pd Pd Pd Y Pd Pd Pd Y Pd Pd Pd Y Pd Pd Pd Y Pd Pd Pd Y Pd Pd Pd Y Pd Pd Pd Y Pd Pd Pd Y Pd Pd Pd Y Pd Pd Pd Y Pd Pd Pd Y Pd Pd Pd Y Pd Pd Pd Te Hf Hf Te Hf Hf Hf Hf Te Hf Hf Te Te Hf Hf Te Hf Hf Hf Hf Te Hf Hf Te Te Hf Hf Te Hf Hf Hf Hf Te Hf Hf Te Te Hf Hf Te Hf Hf Hf Hf Te Hf Hf Te Te Hf Hf Te Hf Hf Hf Hf Te Hf Hf Te Te Hf Hf Te Hf Hf Hf Hf Te Hf Hf Te", "substrate_atoms": 80, "positions_from_the_learned_potential_A": [[-5.77, 3.34, 7.03], [-1.45, 0.84, 7.14], [-2.89, 3.34, 7.14], [-4.33, 0.84, 7.14], [-5.78, 0.0, 9.44], [-4.34, 2.51, 9.42], [-2.89, 9.99, 9.42], [-7.21, 2.51, 9.42], [-2.89, 1.67, 11.78], [-7.22, 4.17, 11.78], [-5.77, 1.67, 11.78], [-4.33, 4.17, 11.78], [-5.77, 3.37, 14.08], [-1.47, 0.83, 14.1], [-2.88, 3.36, 14.16], [-4.31, 0.84, 14.08], [-5.77, 0.01, 16.23], [-4.3, 2.46, 16.41], [-2.87, 9.96, 16.61], [-7.23, 2.48, 16.4], [-8.66, 8.34, 7.03], [-4.34, 5.84, 7.14], [-5.78, 8.34, 7.14], [-7.22, 5.84, 7.14], [-8.67, 5.0, 9.44], [-7.23, 7.51, 9.42], [-5.78, 4.99, 9.42], [-10.09, 7.51, 9.42], [-5.77, 6.67, 11.78], [-10.1, 9.17, 11.78], [-8.66, 6.67, 11.78], [-7.22, 9.17, 11.78], [-8.64, 8.31, 14.17], [-4.32, 5.84, 14.18], [-5.78, 8.27, 14.14], [-7.22, 5.85, 14.17], [-8.62, 5.08, 16.49], [-7.22, 7.62, 16.83], [-5.78, 5.08, 16.47], [-10.17, 7.45, 16.52], [-11.55, 3.34, 7.03], [-7.22, 0.84, 7.14], [-8.66, 3.34, 7.14], [-10.11, 0.84, 7.14], [-0.0, 0.0, 9.44], [-10.12, 2.51, 9.42], [-8.66, 9.99, 9.42], [-1.43, 2.51, 9.42], [-8.66, 1.67, 11.78], [-1.44, 4.17, 11.78], [0.0, 1.67, 11.78], [-10.1, 4.17, 11.78], [-0.01, 3.34, 14.15], [-7.24, 0.84, 14.08], [-8.66, 3.37, 14.14], [-10.07, 0.84, 14.1], [-11.53, 9.9, 16.23], [-10.08, 2.44, 16.5], [-8.68, 0.08, 16.62], [-1.46, 2.35, 16.54], [-2.89, 8.34, 7.03], [-10.11, 5.84, 7.14], [-0.0, 8.34, 7.14], [-1.45, 5.84, 7.14], [-2.89, 5.0, 9.44], [-1.46, 7.51, 9.42], [-0.0, 4.99, 9.42], [-4.32, 7.51, 9.42], [0.0, 6.67, 11.78], [-4.33, 9.17, 11.78], [-2.89, 6.67, 11.78], [-1.44, 9.17, 11.78], [-2.9, 8.3, 14.14], [-10.09, 5.82, 14.14], [-11.54, 8.29, 14.07], [-1.47, 5.81, 14.14], [-2.91, 5.04, 16.53], [-1.38, 7.46, 16.48], [-0.01, 5.01, 16.48], [-4.35, 7.56, 16.71], [-5.54, 7.34, 31.37], [-7.47, 9.56, 31.22], [-5.54, 1.83, 30.92], [-7.47, 4.06, 30.56], [-7.47, 6.67, 29.29], [-5.54, 9.24, 28.92], [-7.47, 1.51, 28.71], [-5.54, 4.09, 28.37], [-5.54, 6.72, 27.09], [-7.47, 8.87, 26.45], [-5.54, 1.19, 26.38], [-7.47, 3.43, 26.29], [-3.62, 7.35, 23.86], [-5.54, 9.59, 23.77], [-3.62, 1.91, 23.7], [-5.53, 4.08, 23.09], [-5.54, 6.7, 21.78], [-3.59, 9.23, 21.36], [-5.54, 1.53, 21.23], [-7.42, 4.07, 20.95], [-7.46, 6.63, 19.61], [-5.53, 8.77, 19.09], [-7.48, 1.19, 18.87], [-5.57, 3.49, 18.76], [-9.39, 7.34, 31.37], [-11.32, 9.56, 31.22], [-9.39, 1.83, 30.92], [-11.32, 4.06, 30.56], [-11.32, 6.67, 29.29], [-9.39, 9.24, 28.92], [-11.32, 1.51, 28.71], [-9.39, 4.09, 28.37], [-9.39, 6.72, 27.09], [-11.32, 8.87, 26.45], [-9.39, 1.19, 26.38], [-11.32, 3.43, 26.29], [-7.47, 7.35, 23.86], [-9.39, 9.59, 23.77], [-7.47, 1.91, 23.7], [-9.37, 4.09, 23.1], [-9.41, 6.69, 21.77], [-7.51, 9.23, 21.36], [-9.39, 1.55, 21.3], [-11.32, 4.11, 21.0], [-11.33, 6.66, 19.56], [-9.35, 8.71, 18.84], [-11.31, 1.24, 18.96], [-9.42, 3.45, 18.98], [-1.69, 7.34, 31.37], [-3.62, 9.56, 31.22], [-1.69, 1.83, 30.92], [-3.62, 4.06, 30.56], [-3.62, 6.67, 29.29], [-1.69, 9.24, 28.92], [-3.62, 1.51, 28.71], [-1.69, 4.09, 28.37], [-1.69, 6.72, 27.09], [-3.62, 8.87, 26.45], [-1.69, 1.19, 26.38], [-3.62, 3.43, 26.29], [-11.32, 7.35, 23.86], [-1.69, 9.59, 23.77], [-11.32, 1.91, 23.7], [-1.72, 4.09, 23.09], [-1.68, 6.7, 21.78], [-11.31, 9.23, 21.33], [-1.7, 1.55, 21.28], [-3.66, 4.07, 20.91], [-3.62, 6.64, 19.61], [-1.75, 8.77, 18.89], [-3.61, 1.25, 18.82], [-1.64, 3.5, 18.96]], "relaxed_positions_A": [[-5.77, 3.34, 7.03], [-1.45, 0.84, 7.14], [-2.89, 3.34, 7.14], [-4.33, 0.84, 7.14], [-5.78, 0.0, 9.44], [-4.34, 2.51, 9.42], [-2.89, 9.99, 9.42], [-7.21, 2.51, 9.42], [-2.89, 1.67, 11.78], [-7.22, 4.17, 11.78], [-5.77, 1.67, 11.78], [-4.33, 4.17, 11.78], [-5.77, 3.38, 14.07], [-1.47, 0.84, 14.11], [-2.88, 3.36, 14.17], [-4.29, 0.85, 14.08], [-5.75, 0.02, 16.2], [-4.3, 2.48, 16.43], [-2.85, 10.0, 16.62], [-7.21, 2.5, 16.43], [-8.66, 8.34, 7.03], [-4.34, 5.84, 7.14], [-5.78, 8.34, 7.14], [-7.22, 5.84, 7.14], [-8.67, 5.0, 9.44], [-7.23, 7.51, 9.42], [-5.78, 4.99, 9.42], [-10.09, 7.51, 9.42], [-5.77, 6.67, 11.78], [-10.1, 9.17, 11.78], [-8.66, 6.67, 11.78], [-7.22, 9.17, 11.78], [-8.64, 8.32, 14.18], [-4.32, 5.84, 14.18], [-5.77, 8.28, 14.13], [-7.21, 5.85, 14.18], [-8.62, 5.06, 16.46], [-7.22, 7.61, 16.81], [-5.77, 5.09, 16.49], [-10.17, 7.44, 16.53], [-11.55, 3.34, 7.03], [-7.22, 0.84, 7.14], [-8.66, 3.34, 7.14], [-10.11, 0.84, 7.14], [-0.0, 0.0, 9.44], [-10.12, 2.51, 9.42], [-8.66, 9.99, 9.42], [-1.43, 2.51, 9.42], [-8.66, 1.67, 11.78], [-1.44, 4.17, 11.78], [0.0, 1.67, 11.78], [-10.1, 4.17, 11.78], [0.0, 3.34, 14.14], [-7.24, 0.85, 14.09], [-8.65, 3.37, 14.16], [-10.06, 0.85, 14.1], [-11.52, 9.91, 16.21], [-10.06, 2.42, 16.53], [-8.66, 0.07, 16.65], [-1.45, 2.37, 16.56], [-2.89, 8.34, 7.03], [-10.11, 5.84, 7.14], [-0.0, 8.34, 7.14], [-1.45, 5.84, 7.14], [-2.89, 5.0, 9.44], [-1.46, 7.51, 9.42], [-0.0, 4.99, 9.42], [-4.32, 7.51, 9.42], [0.0, 6.67, 11.78], [-4.33, 9.17, 11.78], [-2.89, 6.67, 11.78], [-1.44, 9.17, 11.78], [-2.89, 8.31, 14.15], [-10.09, 5.82, 14.15], [-11.54, 8.29, 14.07], [-1.45, 5.81, 14.15], [-2.91, 5.03, 16.5], [-1.37, 7.44, 16.49], [-0.0, 4.97, 16.49], [-4.31, 7.57, 16.72], [-5.6, 7.39, 31.38], [-7.52, 9.61, 31.23], [-5.6, 1.89, 30.93], [-7.53, 4.11, 30.57], [-7.52, 6.73, 29.3], [-5.6, 9.3, 28.92], [-7.52, 1.56, 28.72], [-5.6, 4.14, 28.37], [-5.6, 6.78, 27.1], [-7.52, 8.93, 26.46], [-5.6, 1.25, 26.39], [-7.52, 3.49, 26.3], [-3.67, 7.41, 23.87], [-5.6, 9.65, 23.78], [-3.67, 1.97, 23.71], [-5.6, 4.12, 23.16], [-5.6, 6.68, 21.78], [-3.66, 9.24, 21.32], [-5.6, 1.56, 21.31], [-7.46, 4.11, 20.98], [-7.51, 6.6, 19.6], [-5.59, 8.69, 19.03], [-7.51, 1.14, 18.88], [-5.62, 3.46, 18.76], [-9.45, 7.39, 31.38], [-11.37, 9.61, 31.23], [-9.45, 1.89, 30.93], [-11.37, 4.11, 30.57], [-11.37, 6.73, 29.3], [-9.45, 9.3, 28.92], [-11.37, 1.56, 28.72], [-9.45, 4.14, 28.37], [-9.45, 6.78, 27.1], [-11.37, 8.93, 26.46], [-9.45, 1.25, 26.39], [-11.37, 3.49, 26.3], [-7.52, 7.41, 23.87], [-9.45, 9.65, 23.78], [-7.52, 1.97, 23.71], [-9.43, 4.13, 23.12], [-9.45, 6.69, 21.75], [-7.54, 9.23, 21.33], [-9.44, 1.55, 21.34], [-11.37, 4.16, 21.01], [-11.38, 6.62, 19.54], [-9.39, 8.67, 18.83], [-11.38, 1.23, 18.96], [-9.46, 3.42, 18.99], [-1.75, 7.39, 31.38], [-3.68, 9.61, 31.23], [-1.75, 1.89, 30.93], [-3.68, 4.11, 30.57], [-3.67, 6.73, 29.3], [-1.75, 9.3, 28.92], [-3.67, 1.56, 28.72], [-1.75, 4.14, 28.37], [-1.75, 6.78, 27.1], [-3.67, 8.93, 26.46], [-1.75, 1.25, 26.39], [-3.67, 3.49, 26.3], [-11.37, 7.41, 23.87], [-1.75, 9.65, 23.78], [-11.37, 1.97, 23.71], [-1.77, 4.13, 23.12], [-1.75, 6.69, 21.76], [-11.38, 9.24, 21.29], [-1.76, 1.56, 21.34], [-3.73, 4.11, 20.97], [-3.69, 6.6, 19.6], [-1.83, 8.69, 18.85], [-3.69, 1.17, 18.86], [-1.73, 3.46, 18.99]], "largest_force_eV_per_A": 0.059}, "run_times": ["structure search with the learned potential PET-MAD and D3 (152 atoms): 171 s on 16 vCPUs (Intel Xeon).", "r²SCAN+rVV10 relaxation of a slab in our DFT code, 3 runs (72 to 152 atoms): 123 to 1,454 s each on 16 vCPUs (Intel Xeon).", "r²SCAN+rVV10 single point of a slab in our DFT code (152 atoms): 635 s on 60 vCPUs (Intel Xeon).", "r²SCAN+rVV10 single point of a slab in our DFT code, 2 runs (72 to 80 atoms): 184 to 433 s each on 16 vCPUs (Intel Xeon)."]}